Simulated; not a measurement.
{"title": "Later ligand exchange, on hydroxylated β-Ga₂O₃(010), with 5.8 terminal OH and 5.8 bridging OH per nm²: first GaCl₃ monomer binds at O–H and loses Cl as HCl; and in this step the grafted group loses Cl as HCl to another O–H", "sort": "later ligand exchange", "process": "Steps of this sort occur in a precursor's half-cycle of atomic layer deposition. These molecules and this surface are one of many combinations that were calculated for comparison, and need not be a working process.", "equation": "O–H* + O–GaCl₂* → (O)₂GaCl* + HCl", "notation": "A star marks what is bound to the surface. The atoms before a grafted atom count the surface's hydrogens that its ligands have taken, and it may be bonded to more.", "surface": "hydroxylated β-Ga₂O₃(010), with 5.8 terminal OH and 5.8 bridging OH per nm², carrying the product of O–H* + GaCl₃ → O–GaCl₂* + HCl. Its Ga atom is bonded to one O and two OH of the face's own", "molecules": ["GaCl₃, gallium trichloride", "HCl, hydrogen chloride"], "series": [{"series": "on several surfaces: first GaCl₃ monomer binds at X–H and loses Cl as HCl; and in this step the grafted group loses Cl as HCl to another X–H", "what_changes": "the surface", "here": "hydroxylated β-Ga₂O₃(010), with 5.8 terminal OH and 5.8 bridging OH per nm²"}, {"series": "on hydroxylated β-Ga₂O₃(010), with 5.8 terminal OH and 5.8 bridging OH per nm²: first GaL₃ binds at O–H and loses L as HL; and in this step the grafted group loses L as HL to another O–H", "what_changes": "the ligand L", "here": "Cl"}, {"series": "on hydroxylated β-Ga₂O₃(010), with 5.8 terminal OH and 5.8 bridging OH per nm²: GaCl₃ monomer loses one Cl after another, the first as it arrives from the gas", "what_changes": "the number of ligands already lost", "here": 1}], "method": {"slab": "The slab was cut from the bulk crystal, with 6 planes, of which the lowest 2 are held. Water was split on it, at places that were sought with the learned potential PET-MAD and ranked in r²SCAN+rVV10. Its back has the same ending, which is held too. The cell has r²SCAN+rVV10's own lattice constants. For this record DFT relaxed all but the 64 held atoms of the slab's 170 (Ga₄₉H₃₁O₈₈Cl₂), in a periodic cell of 11.59 by 12.21 Å at 104° (1.37 nm²) that is 27.5 Å high.", "dft": "Plane-wave PAW DFT in our DFT code, with a cutoff of 540 eV (around which the plane waves fade out), the Γ point alone, Gaussian smearing of 0.01 eV and a dipole correction. Each gas is one molecule in a box, at the same cutoff. Structures were converged on r²SCAN+rVV10's own forces, to 0.03 eV/Å unless a doubt says otherwise, by our optimiser, in which a learned potential only chooses the next point. Each energy is then a single point with a search for lower electronic states, magnetic ones included. The values in HSE06-D3(BJ), rev-vdW-DF2, RPBE and ωB97M-V are such single points on r²SCAN+rVV10's structures, and not those methods' own minima or saddles. RPBE has no dispersion term, so can put a state that dispersion binds, as it does a large adsorbed molecule, far too high.", "search": "Paths were searched with the potential PET-MAD (PET-MAD-S 1.6, learned from r²SCAN without spin), with D3(BJ) added. From 20 choices of reacting atoms it relaxed 191 poses with the bonds half made, tried to climb from 36 of them to saddles, and drove the bonds from 20 other starts, and found 16 paths, repeats included. The choices were of these sorts: at an OH bonded to two Ga, with that group's own hydrogen; at an OH bonded to one Ga, with that group's own hydrogen; at an OH bonded to one Ga, with the proton of a neighbour, an OH bonded to two Ga; at an OH bonded to two Ga, with the proton of a neighbour, an OH bonded to two Ga; at an OH bonded to one Ga, with the proton of a neighbour, an OH bonded to one Ga; at an OH bonded to two Ga, with the proton of a neighbour, an OH bonded to one Ga; at an O atom bonded to three Ga, with the proton of a neighbour, an OH bonded to one Ga. A second learned potential made 164 further searches for saddles. The path that is given began as the second potential's proposal. 4 of the lowest paths were then tried in DFT. The record gives one that runs downhill from the gas if there is one, and otherwise the lowest, preferring those without side reactions. Each saddle has a negative curvature in DFT, and was followed down on both sides. A lower path, or another reaction altogether, may exist.", "zero_point_terms": "They are harmonic, from the vibrations of 17 atoms at and around the reacting bonds, with all the others held. Each is for r²SCAN+rVV10's own states, and needn't suit a method whose value is between others.", "warnings": "The optimiser's points go through the program's interface for dynamics, which can warn of a trajectory's energy whenever the search jumps to an unrelated structure. A real change of electronic state at a given structure shows against its single point, and is then listed as a doubt."}, "known_errors": ["This sort of step missed our check against measurements. Against 4 measured apparent activation energies, of silanes with silica's OH and of water with Al–CH₃, with zero-point terms added, r²SCAN+rVV10 was off by 0.27 eV on average (31% of their mean size), and too low in 2. On the same structures the error was 0.26 eV (30%) in HSE06-D3(BJ), 0.28 eV (33%) in rev-vdW-DF2, 0.48 eV (56%) in RPBE. Of 5 differences over 0.3 eV between those cases, r²SCAN+rVV10 had the right sign in 3, and was off by 0.45 eV (55%) on average. One reference was measured in supercritical CO₂, and one is our slope through two measured rates. No barrier of a metal precursor, or on a nitride, was checked. As a rough test of energies, one molecule's ligand exchanges in r²SCAN+rVV10 released this share of a whole cycle's measured heat, which includes the film's condensation: 72% for Al₂O₃.", "In 97 random steps of this kind, searched with one potential, a second search with twice the tries found a path more than 0.1 eV lower, or one with no barrier, in 16, where barriers averaged 0.9 eV. Three slower ones hadn't ended, and neither search can find a mechanism that wasn't among its routes.", "On our structures, mostly of non-metals, VASP's single points repeated 133 of r²SCAN+rVV10's barriers to 0.008 eV on average (1% of their mean size), and 159 reaction energies to 0.012 eV (1%). A finer k-mesh moved such values by under 0.01 eV on average (under 1%), and by 0.17 eV at most.", "Energies are electronic ones, extrapolated to no smearing, with no zero-point, thermal or entropy terms and no spin–orbit coupling. They hold for this slab and coverage, and the slab's size wasn't varied for this case."], "doubts": ["Some of these results are doubtful; see the notes after them."], "reacting_bonds": {"site_and_mechanism": "at an OH bonded to two Ga, with that group's own hydrogen", "bonds_to_form": ["H166–Cl170"], "bonds_to_break": ["O152–H166"], "bonds_free_to_break_or_stay": ["Ga126–Cl170", "Ga168–Cl170"]}, "outcome": "One saddle was found on the path. The path's largest rise is from the surface before the step to the products apart.", "values": [{"quantity": "barrier", "definition": "The energy of the saddle less that of the surface before the step.", "eV": {"r²SCAN+rVV10": 1.48, "HSE06-D3(BJ)": 1.46, "rev-vdW-DF2": 1.3, "RPBE": 1.12, "ωB97M-V": 1.47}, "agreement": "The slab's 4 methods with dispersion span 0.18 eV, or 12% of r²SCAN+rVV10's value.", "zero_point_term_to_add_eV": {"r²SCAN+rVV10": -0.11}}, {"quantity": "reverse barrier", "definition": "The energy of the saddle less that of the path's end.", "eV": {"r²SCAN+rVV10": 0.11, "HSE06-D3(BJ)": 0.09, "rev-vdW-DF2": 0.1, "RPBE": 0.02, "ωB97M-V": 0.04}, "agreement": "The slab's 4 methods with dispersion span 0.07 eV, or 64% of r²SCAN+rVV10's value.", "zero_point_term_to_add_eV": {"r²SCAN+rVV10": -0.01}}, {"quantity": "largest rise", "definition": "Each method's own largest rise from one state to a later one, between the reactants and the products, among the states that it calculated. In r²SCAN+rVV10 it's from the surface before the step to the products apart.", "eV": {"r²SCAN+rVV10": 1.81, "HSE06-D3(BJ)": 1.77, "rev-vdW-DF2": 1.54, "RPBE": 1.12, "ωB97M-V": 1.76}, "agreement": "The slab's 4 methods with dispersion span 0.27 eV, or 15% of r²SCAN+rVV10's value.", "zero_point_term_to_add_eV": {"r²SCAN+rVV10": -0.15}}, {"quantity": "reaction energy", "definition": "The energy of the products apart less that of the surface before the step. It's negative where the step releases energy. The surface after was relaxed from this path's end, and may not be in its lowest form.", "eV": {"r²SCAN+rVV10": 1.81, "HSE06-D3(BJ)": 1.77, "rev-vdW-DF2": 1.54, "RPBE": 0.99, "ωB97M-V": 1.76}, "agreement": "The slab's 4 methods with dispersion agree on the sign, and span 0.27 eV, or 15% of r²SCAN+rVV10's value. RPBE, without dispersion, has the same sign as r²SCAN+rVV10.", "zero_point_term_to_add_eV": {"r²SCAN+rVV10": -0.15}}, {"quantity": "reaction energy to the lowest product found", "definition": "The same equation's energy, to the lowest product of a separate search over sites and conformers, which a learned potential proposed and DFT relaxed. No path to that product was calculated. This case's series take this value. Its route or site, before it relaxed: at an OH bonded to two Ga, with the proton of a neighbour, an OH bonded to two Ga. In it Ga126 is bonded to O106, O153, O131, O138 and O114; O137 is bonded to Ga116, Ga125 and Ga168; Ga168 is bonded to O135, O137, O154, O152 and Cl169.", "eV": {"r²SCAN+rVV10": 1.62, "HSE06-D3(BJ)": 1.61, "rev-vdW-DF2": 1.51, "RPBE": 0.97, "ωB97M-V": 1.56}, "agreement": "The slab's 4 methods with dispersion agree on the sign, and span 0.11 eV, or 7% of r²SCAN+rVV10's value. RPBE, without dispersion, has the same sign as r²SCAN+rVV10."}, {"quantity": "reaction energy before anything leaves", "definition": "The energy of the path's end less that of the surface before the step.", "eV": {"r²SCAN+rVV10": 1.38, "HSE06-D3(BJ)": 1.37, "rev-vdW-DF2": 1.2, "RPBE": 1.1, "ωB97M-V": 1.43}, "agreement": "The slab's 4 methods with dispersion agree on the sign, and span 0.23 eV, or 17% of r²SCAN+rVV10's value. RPBE, without dispersion, has the same sign as r²SCAN+rVV10.", "zero_point_term_to_add_eV": {"r²SCAN+rVV10": -0.1}}, {"quantity": "desorption energy of what leaves", "definition": "The energy of the products apart less that of the path's end. It includes the surface's relaxation afterwards, and no barrier to it was searched for.", "eV": {"r²SCAN+rVV10": 0.44, "HSE06-D3(BJ)": 0.4, "rev-vdW-DF2": 0.35, "RPBE": -0.11, "ωB97M-V": 0.33}, "agreement": "The slab's 4 methods with dispersion agree on the sign, and span 0.11 eV, or 25% of r²SCAN+rVV10's value. RPBE, without dispersion, has the opposite sign to r²SCAN+rVV10.", "zero_point_term_to_add_eV": {"r²SCAN+rVV10": -0.06}}], "rate_constants": {"about": "log₁₀ of rates in s⁻¹ over one saddle at one site, by harmonic transition-state theory. Each takes its method's energies, and r²SCAN+rVV10's quantum vibrations of the atoms that the zero-point terms cover, with those under 50 cm⁻¹ raised to that. The spread is that of the methods with dispersion. It isn't the whole error, since tunnelling, other paths, anharmonic motion and the other atoms' entropy are left out. None is given where a barrier is too low for the theory, or from a molecule that the method binds by under 3kT. They haven't been checked against measurements, and aren't rates of growth or etching.", "tables": [{"of": "From the surface before the step over the saddle. The products lie above this saddle, so the whole step can be far slower.", "rates": [{"celsius": 100, "log10_per_second": {"r²SCAN+rVV10": -5.3, "HSE06-D3(BJ)": -5.0, "rev-vdW-DF2": -2.8, "RPBE": -0.4, "ωB97M-V": -5.1}, "spread_in_decades": 2.5}, {"celsius": 200, "log10_per_second": {"r²SCAN+rVV10": -1.3, "HSE06-D3(BJ)": -1.1, "rev-vdW-DF2": 0.7, "RPBE": 2.6, "ωB97M-V": -1.1}, "spread_in_decades": 2.0}, {"celsius": 300, "log10_per_second": {"r²SCAN+rVV10": 1.3, "HSE06-D3(BJ)": 1.5, "rev-vdW-DF2": 3.0, "RPBE": 4.5, "ωB97M-V": 1.5}, "spread_in_decades": 1.7}, {"celsius": 400, "log10_per_second": {"r²SCAN+rVV10": 3.1, "HSE06-D3(BJ)": 3.3, "rev-vdW-DF2": 4.5, "RPBE": 5.9, "ωB97M-V": 3.3}, "spread_in_decades": 1.4}]}, {"of": "Backwards from the path's end over the saddle. The molecule can desorb instead, so this doesn't rank gases by how readily they react.", "rates": [{"celsius": 100, "log10_per_second": {"r²SCAN+rVV10": 11.5, "HSE06-D3(BJ)": 11.8, "rev-vdW-DF2": 11.6, "RPBE": null, "ωB97M-V": null}}, {"celsius": 200, "log10_per_second": {"r²SCAN+rVV10": 11.9, "HSE06-D3(BJ)": null, "rev-vdW-DF2": 12.0, "RPBE": null, "ωB97M-V": null}}, {"celsius": 300, "log10_per_second": {"r²SCAN+rVV10": 12.1, "HSE06-D3(BJ)": null, "rev-vdW-DF2": null, "RPBE": null, "ωB97M-V": null}}]}]}, "states": {"about": "All of these are r²SCAN+rVV10's, unless a key names another method. An atom's number is its place in the cell, and a bonded neighbour is any atom within about 1.3 times the sum of the covalent radii, which at a saddle can be a mere contact. Energies count from the surface before the step, with any arriving gas far away. An imaginary wavenumber is from DFT's curvature along a direction that the optimiser's model gave, so its size is a lower limit. Stiff vibrations are the harmonic ones above 1300 cm⁻¹, of the atoms around the reacting bonds alone. A slab's gap and edges are those of the whole thin slab at its k-points, surface states and underside included, so they aren't the material's own. Where a molecule has no bound empty level, its LUMO is a state of its box. The dipole is the whole cell's, and is positive where its positive end is on top.", "in_order": [{"state": "the surface before the step", "is": "a minimum", "energy_eV": 0.0, "lengths_Å": {"H166–Cl170": 3.54, "O152–H166": 0.96, "Ga126–Cl170": 2.61, "Ga168–Cl170": 2.3}, "stiff_vibrations_per_cm": [3052, 3777, 3826, 3833], "bonded_neighbours_Å": {"Ga126": "O131 1.90, O153 1.92, O106 1.93, O138 1.96, O114 2.08, Cl170 2.61", "O152": "H166 0.96, Ga125 1.90, Ga168 1.97", "H166": "O152 0.96", "Ga168": "O135 1.90, O152 1.97, O154 1.97, Cl169 2.21, Cl170 2.30", "Cl170": "Ga168 2.30, Ga126 2.61"}, "bader_charges_e": {"Ga126": 2.0, "O152": -1.26, "H166": 0.61, "Ga168": 1.9, "Cl170": -0.64}, "gap_eV": {"r²SCAN+rVV10": 3.47, "HSE06-D3(BJ)": 4.64}, "band_edges_from_the_vacuum_eV": {"r²SCAN+rVV10": {"highest_filled": -7.54, "lowest_empty": -4.06}, "HSE06-D3(BJ)": {"highest_filled": -8.35, "lowest_empty": -3.71}}, "dipole_e_Å": -0.52}, {"state": "the path's start", "is": "a minimum", "energy_eV": 0.0, "lengths_Å": {"H166–Cl170": 3.54, "O152–H166": 0.97, "Ga126–Cl170": 2.61, "Ga168–Cl170": 2.3}}, {"state": "the saddle", "is": "a saddle", "energy_eV": 1.48, "lengths_Å": {"H166–Cl170": 1.29, "O152–H166": 2.51, "Ga126–Cl170": 4.19, "Ga168–Cl170": 3.98}, "angles_deg": {"O152–H166–Cl170": 134, "Ga126–Cl170–H166": 100, "Ga168–Cl170–H166": 31}, "imaginary_wavenumber_per_cm": 207, "stiff_vibrations_per_cm": [2824, 3067, 3800, 3828], "bonded_neighbours_Å": {"Ga126": "O106 1.87, O131 1.89, O153 1.89, O138 1.94, O114 2.05", "O152": "Ga168 1.78, Ga125 1.83", "H166": "Cl170 1.29", "Ga168": "O152 1.78, O135 1.88, O154 1.94, Cl169 2.17", "Cl170": "H166 1.29"}, "bader_charges_e": {"Ga126": 2.0, "O152": -1.27, "H166": 0.34, "Ga168": 1.87, "Cl170": -0.33}, "gap_eV": {"r²SCAN+rVV10": 3.46, "HSE06-D3(BJ)": 4.69}, "dipole_e_Å": -0.4}, {"state": "the path's end", "is": "a minimum", "energy_eV": 1.38, "lengths_Å": {"H166–Cl170": 1.33, "O152–H166": 3.33, "Ga126–Cl170": 3.26, "Ga168–Cl170": 3.88}, "stiff_vibrations_per_cm": [2311, 3083, 3801, 3821], "bonded_neighbours_Å": {"Ga126": "O106 1.87, O131 1.89, O153 1.89, O138 1.95, O114 2.06", "O152": "Ga168 1.77, Ga125 1.82", "H166": "Cl170 1.33", "Ga168": "O152 1.77, O135 1.89, O154 1.93, Cl169 2.21", "Cl170": "H166 1.33"}, "bader_charges_e": {"Ga126": 2.0, "O152": -1.25, "H166": 0.38, "Ga168": 1.88, "Cl170": -0.42}, "gap_eV": {"r²SCAN+rVV10": 3.47, "HSE06-D3(BJ)": 4.67}, "dipole_e_Å": -0.38}, {"state": "the surface after the step", "is": "a minimum", "stiff_vibrations_per_cm": [3076, 3824, 3831], "bonded_neighbours_Å": {"Ga126": "O106 1.87, O131 1.89, O153 1.89, O138 1.93, O114 2.07", "O152": "Ga168 1.77, Ga125 1.81", "Ga168": "O152 1.77, O135 1.87, O154 1.95, Cl169 2.17"}, "bader_charges_e": {"Ga126": 2.0, "O152": -1.26, "Ga168": 1.87}, "gap_eV": {"r²SCAN+rVV10": 3.3, "HSE06-D3(BJ)": 4.48}, "band_edges_from_the_vacuum_eV": {"r²SCAN+rVV10": {"highest_filled": -7.14, "lowest_empty": -3.85}, "HSE06-D3(BJ)": {"highest_filled": -7.97, "lowest_empty": -3.49}}, "dipole_e_Å": -0.34}, {"state": "the leaving gas", "is": "a molecule of HCl", "lengths_Å": {"H166–Cl170": 1.28}, "stiff_vibrations_per_cm": [2974], "bonded_neighbours_Å": {"H166": "Cl170 1.28", "Cl170": "H166 1.28"}, "bader_charges_e": {"H166": 0.29, "Cl170": -0.29}, "homo_lumo_gap_eV": {"r²SCAN+rVV10": 7.77, "HSE06-D3(BJ)": 8.29}}]}, "structures": {"about": "Positions in Å of the reacting groups and the atoms that hold them, with the vacuum along +z. The slab is periodic in its plane, so two bonded atoms may be printed a cell apart. The minima and saddles are r²SCAN+rVV10's.", "the path's start": "O106 10.02 4.05 14.07; O114 7.42 3.92 14.17; Ga125 3.15 3.99 15.48; Ga126 8.89 4.02 15.63; O131 8.59 2.15 15.61; O135 5.67 5.88 15.62; O138 8.63 5.97 15.67; O152 4.20 4.09 17.06; O153 10.39 4.09 16.82; O154 5.73 7.47 17.37; H166 3.80 3.79 17.88; Ga168 5.49 5.52 17.47; Cl169 4.76 5.63 19.55; Cl170 7.32 4.14 17.71", "the saddle": "O106 10.07 4.02 14.02; O114 7.43 3.92 14.18; Ga125 3.23 3.96 15.61; Ga126 8.97 3.99 15.53; O131 8.56 2.15 15.64; O135 5.84 5.99 15.64; O138 8.63 5.90 15.68; O152 4.09 4.19 17.20; O153 10.30 4.08 16.87; O154 4.60 7.58 17.13; H166 5.82 3.27 18.79; Ga168 5.03 5.70 17.31; Cl169 6.37 5.82 19.01; Cl170 6.74 2.38 18.69", "the path's end": "O106 10.06 4.04 14.02; O114 7.42 3.93 14.19; Ga125 3.17 3.95 15.57; Ga126 8.97 3.99 15.54; O131 8.59 2.14 15.59; O135 5.81 5.98 15.68; O138 8.63 5.89 15.69; O152 3.99 4.17 17.18; O153 10.36 4.07 16.83; O154 4.54 7.60 17.12; H166 6.90 4.12 18.80; Ga168 4.87 5.70 17.29; Cl169 6.02 5.86 19.18; Cl170 7.52 3.05 18.30"}, "notes_on_the_results": {"doubts": ["Another proposed path, which might be lower, came to nothing in DFT. The path has a hump, at which no saddle was found.", "At the saddle none of the step's own bonds is clearly forming or breaking: each is either well beyond a bond's length or little changed by the unstable mode, in which H166 moves most. So it's either a very loose saddle or that of another motion on the way, such as a group's turning. Values that rest on it are this path's, and a better path may lie lower."]}, "run_times": ["search for the lowest product with the learned potential PET-MAD and D3(BJ), 2 runs (170 to 172 atoms): 544 to 787 s each on 16 vCPUs (AMD EPYC, Intel Xeon).", "first guesses at the step's saddles with the learned potential PET-MAD and D3(BJ), 2 runs (170 to 172 atoms): 667 to 1,140 s each on 16 vCPUs (AMD EPYC).", "relaxations with a learned potential, and not DFT, 2 runs (168 to 170 atoms): 10 to 47 s each on one shared H100.", "checks of the proposed structures with the learned potential PET-MAD and D3(BJ), 3 runs (170 to 172 atoms): 38 to 304 s each on 8 vCPUs (AMD EPYC, Intel Xeon).", "r²SCAN+rVV10 relaxation in our DFT code, with the learned potential PET-MAD choosing the steps, 11 runs (168 to 170 atoms): 39 to 173 s each on 16 vCPUs (AMD EPYC, Intel Xeon).", "r²SCAN+rVV10 single point in our DFT code, with a search for lower electronic states, 16 runs (168 to 170 atoms): 55 to 383 s each on 16 vCPUs (AMD EPYC, AMD EPYC 9755, Intel Xeon).", "r²SCAN+rVV10 relaxation of a molecule in our DFT code, with the learned potential PET-MAD choosing the steps, 2 runs (2 to 4 atoms): 15 to 26 s each on 8 vCPUs (AMD EPYC, Intel Xeon).", "r²SCAN+rVV10 single point of a molecule in our DFT code, with a search for lower electronic states, 2 runs (2 to 4 atoms): 19 to 29 s each on 8 vCPUs (AMD EPYC, Intel Xeon).", "search for the step's paths with the learned potential PET-MAD and D3(BJ) (170 atoms): 8,042 s on 16 vCPUs (AMD EPYC).", "searches for saddles and their ends with a learned potential, and not DFT, 3 runs (170 atoms): 51 to 550 s each on one shared H100.", "turning groups about their bonds, with no energies: 4 s on 4 vCPUs (AMD EPYC).", "r²SCAN+rVV10 search for saddles and their ends in our DFT code, with the learned potential PET-MAD choosing the steps (170 atoms): 12,366 s on 16 vCPUs (Intel Xeon).", "rev-vdW-DF2 single point in our DFT code, with a search for lower electronic states, 2 runs (168 to 170 atoms): 43 to 90 s each on 16 vCPUs (AMD EPYC, AMD EPYC 9755).", "RPBE single point in our DFT code, with a search for lower electronic states, 2 runs (168 to 170 atoms): 105 to 112 s each on 16 vCPUs (Intel Xeon).", "HSE06-D3(BJ) single point in our DFT code, with a search for lower electronic states, 2 runs (168 to 170 atoms): 17 to 19 s each on one H100.", "ωB97M-V single point in our DFT code, with a search for lower electronic states, 2 runs (168 to 170 atoms): 38 to 41 s each on one H100.", "rev-vdW-DF2 single point of a molecule in our DFT code, with a search for lower electronic states (2 atoms): 17 s on 8 vCPUs (AMD EPYC 9755).", "RPBE single point of a molecule in our DFT code, with a search for lower electronic states (2 atoms): 6 s on 8 vCPUs (AMD EPYC 9755).", "HSE06-D3(BJ) single point of a molecule in our DFT code, with a search for lower electronic states (2 atoms): 16 s on 8 vCPUs (AMD EPYC).", "ωB97M-V single point of a molecule in our DFT code, with a search for lower electronic states (2 atoms): 49 s on 8 vCPUs (AMD EPYC 9755).", "rev-vdW-DF2 single points on 3 structures in our DFT code, with a search for lower electronic states (170 atoms): 169 s on 16 vCPUs (AMD EPYC).", "RPBE single points on 3 structures in our DFT code, with a search for lower electronic states (170 atoms): 131 s on 16 vCPUs (Intel Xeon).", "HSE06-D3(BJ) single points on 3 structures in our DFT code, with a search for lower electronic states (170 atoms): 53 s on one H100.", "ωB97M-V single points on 3 structures in our DFT code, with a search for lower electronic states (170 atoms): 104 s on one H100.", "r²SCAN+rVV10 force constants by finite differences in our DFT code, 4 runs (168 to 170 atoms): 815 to 3,203 s each on 16 vCPUs (AMD EPYC, Intel Xeon).", "r²SCAN+rVV10 force constants by finite differences in our DFT code (2 atoms): 38 s on 8 vCPUs (AMD EPYC 9755)."]}